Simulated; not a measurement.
{"formula": "K2CeS3", "space_group": "C2/m", "property": "Bader charges", "method": {"name": "r²SCAN+rVV10, with Bader's analysis of the density", "program": "our DFT code", "known_error": "In our tests on over 100 crystals, our DFT code's and VASP's mean charges of an element differed by 0.01 e in the median, and by about 0.3 e at most, in perchlorates, where our DFT code's match a calculation with all the electrons."}, "notes": ["A Bader charge is not an oxidation state: in a salt it's usually smaller, and in an alloy it also counts how the atoms share the space.", "Our own script averages the atoms' charges, and gives any maximum of the density on a bond between two like atoms of a non-metal or metalloid to those atoms.", "The remaining notes are on the crystal's structure and ground state.", "r²SCAN leaves the 4f electron of trivalent Ce at the Fermi level, which can make an insulator a metal. A partly filled 4f shell has several states in r²SCAN, and a calculation can end in one that is up to 0.1 eV per atom above the lowest.", "The gap in r²SCAN+rVV10 is typically 20 to 30% too narrow, by our tests."], "caution": "The crystal's structure or ground state is in some doubt; see the notes after the results.", "values": {"mean_charges_e": {"K": 0.8, "Ce": 1.98, "S": -1.19}, "mean_basin_volumes_Å3": {"K": 21.2, "Ce": 18.9, "S": 34.9}}, "structure": {"cell": {"a": 7.294, "b": 12.611, "c": 7.623, "beta": 108.77}, "sites": [["K", "2a", 0, 0, 0], ["K", "2d", 0, 0.5, 0.5], ["K", "4g", 0, 0.3452, 0], ["Ce", "4h", 0, 0.1677, 0.5], ["S", "4i", 0.1991, 0, 0.7067], ["S", "8j", 0.2426, 0.1862, 0.29]], "relaxed_in": "r²SCAN+rVV10", "starting_structure": "a calculated one from the Alexandria database"}, "ground_state": {"method": "r²SCAN+rVV10", "program": "our DFT code", "energy_above_hull_meV_per_atom": 0, "magnetic_order": "none"}, "notes_on_the_results": {"notes": ["The remaining notes are on the crystal's structure and ground state.", "Its Ce comes out tetravalent, with no moment, which is doubtful in a compound without N, O, F or Cl: in our tests Ce was trivalent in all 30 such compounds that had a gap and a measured structure, though most of their formulas ask for that. So the real crystal, if it exists, may have moments on Ce, and then a narrower gap or none, whatever the method's usual error."]}, "run_times": {"this_property": ["Our DFT code, r²SCAN+rVV10 single point with Bader charges (12 atoms, 5×5×5 k-mesh): 20 s on 16 vCPUs (AMD EPYC)."]}}